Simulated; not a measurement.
{"formula": "La2BiO5", "space_group": "P2_1/c", "property": "plasma frequency and Fermi velocity", "method": {"name": "r²SCAN", "program": "The DFT code and BoltzTraP2 26.3.1", "known_error": "In our tests on 28 metals, its plasma frequencies missed the measured ones by 13% in the median and were mostly too high, most of all in the magnets Fe and FeSn, at 1.7 and 2.6 times the measured."}, "notes": ["BoltzTraP2 interpolated the bands from 2278 irreducible k-points. The sums over the Fermi surface are at 300 K, without spin–orbit coupling. The plasma frequency is Drude's, unscreened. All electrons are taken to have one mean free path λ, which isn't calculated. Correlations that make electrons heavier are left out."], "caution": "Some of these results are doubtful; see the notes after them.", "structure": {"cell": {"a": 9.864, "b": 7.71, "c": 7.077, "beta": 106.83}, "sites": [["La", "4e", 0.0169, 0.1279, 0.24], ["La", "4e", 0.3573, 0.1294, 0.051], ["Bi", "4e", 0.3197, 0.6078, 0.0621], ["O", "4e", 0.0993, 0.626, 0.984], ["O", "4e", 0.1082, 0.1159, 0.9406], ["O", "4e", 0.2825, 0.1, 0.3512], ["O", "4e", 0.3287, 0.6787, 0.3731], ["O", "4e", 0.4472, 0.1052, 0.7547]], "relaxed_in": "r²SCAN", "starting_structure": "a calculated one from the Alexandria database"}, "values": {"plasma_frequency_eV": 0.48, "rms_fermi_velocity_1e5_m_per_s": 1.9, "resistivity_times_mean_free_path_1e-16_ohm_m2": 434, "lowest_plasma_frequency_eV": 0.14, "highest_plasma_frequency_eV": 0.74, "resistivity_times_mean_free_path_along_best_axis_1e-16_ohm_m2": 194, "resistivity_times_mean_free_path_along_worst_axis_1e-16_ohm_m2": null}, "ground_state": {"method": "r²SCAN", "program": "dft", "energy_above_hull_meV_per_atom": 82, "magnetic_order": "none"}, "notes_on_the_results": {"notes": ["The plasma frequency is 0.74 eV along c, 0.33 along b and 0.14 normal to the bc plane, with a root mean square of 0.48. On their own k-mesh, these sums have 0.039 states per eV and atom at the Fermi level.", "The resistivity times λ is 194 × 10⁻¹⁶ Ω m² along c, 653 along b and 4400 normal to the bc plane, with a harmonic mean of 434. A product of over 999 isn't given as a value, since it is only rough, and the k-mesh's noise can make it far too low.", "A plasma frequency under 0.2 eV may be mostly the k-mesh's noise.", "In this method it has few carriers, whose number rests on a slight overlap of the bands, so these figures are only rough.", "The remaining notes are on the crystal's structure and ground state.", "The ground state's bands, in r²SCAN, touch or overlap only slightly, and that functional can close a real gap."]}, "run_times": {"this_property": ["r²SCAN single point with band energies, 13 runs (32 atoms, 90 k-points): from 41 s (bands at 48 k-points) to 3.0 min (bands at 569 k-points) on 16 vCPUs (AMD EPYC), summing to 22 min.", "BoltzTraP2, band interpolation and Boltzmann transport, 5 runs (32 atoms, 4 bands): from 2 s (48 irreducible k-points) to 21 s (2,278 irreducible k-points) on 4 vCPUs, summing to 31 s.", "Together these used 6.0 vCPU-hours."]}}